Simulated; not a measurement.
{"material": "InP/Hg₀.₁₂₅Mg₀.₈₇₅Se on InP(110)", "family": "junctions between semiconductors of different families", "design": {"substrate": "InP", "face": "110", "first": "InP", "second": "Hg0.125Mg0.875Se"}, "method": "VASP, version 6.6.1. Each layer is strained to the substrate's lattice and relaxed in r²SCAN+rVV10, an alloy as one quasirandom cell of 32 atoms. Its band edges are HSE06's, plus the shift that spin–orbit coupling gives the valence edge at Γ in r²SCAN. An alloy's conduction edge is the centre of its lowest valley, by our own unfolding of the cell's states. A cubic alloy's valence edge comes from the centre of its cell's three top levels, which our own code splits again by the standard three-band formula, with the parent crystals' calculated splitting under that strain and the cell's own strength of spin–orbit coupling. A superlattice of the two, of 24 to 128 atoms and relaxed in r²SCAN, lines them up by the electrostatic potential at its inner atoms. Our own optimiser moves the atoms, and a step whose electrons don't converge is discarded and repeated with another algorithm.", "check_against_measurements": {"summary": "Against 14 measured junctions between families, the barrier for holes missed by 0.38 eV on average and by up to 0.75. Ten have germanium or its tin alloy as one side, six of them from one laboratory, and all ten steps came out too large in size. Only two join a III–V to a II–VI, and both came out about 0.2 eV too small. The other two, with silicon and copper chloride, came out 0.6 eV too small, and silicon-rich layers were left out of these rules after that was seen. Ten were measured on (001), where the offset depends on the interface's make-up, and all were calculated on (110). Barriers for electrons missed by 0.34 on average, their changes were no better than predicting none, and the gaps weren't scored.", "properties": {"barrier for holes": {"bar": "missed, with values 0.38 eV off on average against a bar of 0.34, though its error in a change is 0.17 where predicting no change has 0.49", "least_change_taken_as_resolved": "0.65 eV"}}, "failed": {"barrier for electrons": "an error in a change of 0.34 eV, against a bar of 0.17 and 0.33 for predicting no change"}}, "no_result": "The relaxation of Hg₀.₁₂₅Mg₀.₈₇₅Se did not settle in 14 steps.", "run_times": ["r²SCAN+rVV10 relaxation of a strained layer in VASP (4 atoms): 53 s on 16 vCPUs (Intel Xeon).", "a step, with no result: 3,830 s on 16 vCPUs (Intel Xeon)."]}